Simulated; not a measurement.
{"formula": "Rb2PdC2", "space_group": "P-3m1", "property": "Seebeck coefficient against doping and temperature", "of": {"carriers": "holes"}, "method": {"name": "Boltzmann equation at a constant relaxation time, on HSE06's bands with spin–orbit coupling, as our own script fitted them to its levels and r²SCAN's", "program": "The DFT code and BoltzTraP2 26.3.1", "known_error": "In our only tests with gaps over 1 eV in r²SCAN, on three oxides and TiCoSb, whose gaps reach 2.2 eV, it fell short of all 14 measured coefficients, typically by a third."}, "notes": ["BoltzTraP2 interpolated the bands from 413 k-points that symmetry leaves distinct, and misses further points near the edges by about 1 meV.", "Each mass is that of one parabolic band with as many holes and the same conductivity or Seebeck coefficient.", "While one sign of carrier conducts, the coefficient depends on how the relaxation time changes with energy, and not on its length. The second set of values has scattering in proportion to the density of states, which in doped crystals missed measurements by more, nearly always falling short, and sometimes had the wrong sign.", "Doping only moves the Fermi level in the static crystal's bands, which is crude at 10²¹ per cm³. Phonon drag and polarons are left out, and whether the crystal can be so doped or so heated isn't calculated.", "The remaining notes are on the crystal's structure and ground state.", "In an intermetallic compound, boride, carbide or silicide of a transition metal, the gap in r²SCAN can be too wide as well as too narrow."], "caution": "Some of these results are doubtful; see the notes after them.", "structure": {"cell": {"a": 5.386, "c": 5.267}, "sites": [["Rb", "2d", "1/3", "2/3", 0.2834], ["Pd", "1a", 0, 0, 0], ["C", "2c", 0, 0, 0.3801]], "relaxed_in": "r²SCAN", "starting_structure": "a measured one from the Crystallography Open Database"}, "values": {"net_doping_per_cm3": [1e+18, 1e+19, 1e+20, 1e+21], "seebeck_coefficient_microvolt_per_K": {"300 K": [717, 519, 319, 114], "600 K": [768, 570, 371, 173], "900 K": [800, 601, 403, 204]}, "seebeck_coefficient_with_scattering_by_density_of_states_microvolt_per_K": {"300 K": [737, 538, 339, 124], "600 K": [766, 568, 368, 163], "900 K": [791, 593, 394, 193]}, "seebeck_coefficient_by_axis_microvolt_per_K": {"a": {"300 K": [643, 444, 244, 30], "600 K": [719, 522, 326, 162], "900 K": [919, 724, 531, 383]}, "c": {"300 K": [718, 519, 320, 114], "600 K": [768, 570, 371, 173], "900 K": [799, 601, 402, 204]}}, "conductivity_over_relaxation_time_1e18_per_ohm_m_s": {"300 K": [0.035, 0.35, 3.5, 34], "600 K": [0.033, 0.33, 3.3, 32], "900 K": [0.031, 0.31, 3.1, 30]}, "conductivity_over_relaxation_time_by_axis_1e18_per_ohm_m_s": {"a": {"300 K": [0.00031, 0.0031, 0.029, 0.15], "600 K": [0.00017, 0.0017, 0.016, 0.12], "900 K": [0.00018, 0.0018, 0.018, 0.18]}, "c": {"300 K": [0.1, 1.0, 10, 100], "600 K": [0.098, 0.98, 9.8, 95], "900 K": [0.092, 0.92, 9.2, 90]}}, "fermi_level_below_the_valence_band_top_eV": {"300 K": [-0.17, -0.11, -0.04, 0.04], "600 K": [-0.37, -0.25, -0.13, 0.02], "900 K": [-0.58, -0.4, -0.22, -0.02]}, "conductivity_mass_in_electron_masses": {"300 K": [0.81, 0.81, 0.81, 0.84], "600 K": [0.86, 0.86, 0.86, 0.89], "900 K": [0.91, 0.91, 0.91, 0.94]}, "seebeck_mass_in_electron_masses": {"300 K": [5.7, 5.6, 5.5, 4.2], "600 K": [4.2, 4.2, 4.1, 3.8], "900 K": [3.6, 3.6, 3.5, 3.3]}, "highest_power_factor_over_relaxation_time_1e10_W_per_m_K2_s": {"300 K": 53, "600 K": 95, "900 K": 130}, "doping_at_that_power_factor_per_cm3": {"300 K": 5e+20, "600 K": 1e+21, "900 K": 1e+21}, "seebeck_coefficient_at_that_power_factor_microvolt_per_K": {"300 K": 183, "600 K": 173, "900 K": 204}, "gap_of_these_bands_eV": 2.33}, "ground_state": {"method": "r²SCAN", "program": "dft", "energy_above_hull_meV_per_atom": 0, "magnetic_order": "none"}, "notes_on_the_results": {"notes": ["The bands are r²SCAN's, corrected by a fit to HSE06's own levels at 60 k-points. Near the edges the fit misses a point that is left out of it by about 2 meV, on average.", "The bands have a gap of 2.33 eV, against a gap of 1.65 eV in r²SCAN with spin–orbit coupling.", "Within 0.3 eV of their top, the valence bands have maxima at L (one valley) and at L (one valley, 0.13 eV lower). Valleys with a barrier of under 15 meV between them count as one.", "The values without an axis are for grains of all orientations side by side. It can conduct under 5% as well in the plane of a and b as it does at best, so the coefficient there is of little use.", "The highest power factor is sought among the dopings of 10¹⁷ to 10²¹ per cm³ that give the coefficient the carriers' own sign, and leave the Fermi level within 0.5 eV of the gap. At 600 and 900 K it is still rising at one of those limits."]}, "run_times": {"this_property": ["r²SCAN+SOC single point with band energies, 4 runs (5 atoms, 5×5×5 k-mesh): from 5 s (bands at 42 k-points) to 12 s (bands at 249 k-points) on 16 vCPUs (AMD EPYC), summing to 34 s.", "r²SCAN+SOC single point with band energies, 2 runs (5 atoms, 5×5×5 k-mesh): 10 s (bands at 12 k-points) and 12 s (bands at 28 k-points) on 4 vCPUs.", "Gaussian-process model of a hybrid's correction to the bands, 3 runs: 2 s each on 4 vCPUs (AMD EPYC), summing to 6 s.", "HSE06+SOC single point with band energies, 2 runs (5 atoms, 48 k-points, light settings): 57 s (bands at 20 k-points) and 59 s (bands at 28 k-points) on 16 vCPUs (AMD EPYC).", "BoltzTraP2, band interpolation and Boltzmann transport (5 atoms, 5 bands, 413 irreducible k-points): 5 s on 4 vCPUs (AMD EPYC).", "BoltzTraP2, band interpolation and search for valleys (5 atoms, 5 bands, 413 irreducible k-points): 5 s on 4 vCPUs (AMD EPYC).", "Together these used 43 vCPU-minutes."]}}